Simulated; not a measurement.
{"formula": "AgAsTeO6", "space_group": "P-31c", "property": "point defect", "of": {"defect": "As vacancy"}, "method": {"name": "r²SCAN supercell at one k-point, searched from several starting structures in PBEsol, corrected for its size, and set against HSE06's band edges", "program": "VASP 6.6.1, with our DFT code for the band edges and the permittivity, and pydefect 0.10.1 for the correction"}, "notes": ["Charges from +1 to −5 were calculated, in a supercell of 72 atoms whose images lie 10.0 Å apart. There, at one mean-value k-point, away from Γ, VASP relaxed 53 defect structures with PBEsol, and then, with r²SCAN, the best at each charge that the defect held. A relaxation stops, often at its first step in the second functional, once it is predicted to gain under 4 meV more in the first or 8 meV in the second, and that gain is counted. One that runs out of steps may have up to 50 meV left. The size correction (after Kumagai and Oba) uses a static permittivity of 6.1 to 10.9 by axis.", "The remaining notes are on the crystal's structure and ground state.", "r²SCAN puts Cu's and Ag's filled d levels too high, so such a compound's gap is typically 0.8 to 1.5 eV too narrow, and can close."], "caution": "Some of these results are doubtful; see the notes after them.", "structure": {"cell": {"a": 5.023, "c": 10.606}, "sites": [["Ag", "2b", 0, 0, 0], ["As", "2c", "1/3", "2/3", 0.25], ["Te", "2d", "2/3", "1/3", 0.25], ["O", "12i", 0.0135, 0.3848, 0.1504]], "relaxed_in": "r²SCAN", "starting_structure": "a calculated one from the Alexandria database"}, "values": {"host_band_gap_eV": 2.11, "stable_charges": null, "transition_levels": [{"charges": "0/-1", "above_valence_band_eV": null, "below_conduction_band_eV": null}, {"charges": "-1/-2", "above_valence_band_eV": null, "below_conduction_band_eV": null}], "formation_energy_with_fermi_level_at_valence_band_top_eV": {"0": null, "-1": null, "-2": null, "-3": 11.62}, "formation_energy_with_fermi_level_in_mid_gap_eV": null, "growth_for_these_energies": {"chemical_potentials_from_elements_at_0_K_eV": {"As": -2.56}, "in_equilibrium_with": ["solid TeO₂ from the Materials Project", "solid Ag₃AsO₄ from the Materials Project", "solid As₂Te₃O₁₁ from the Materials Project"]}, "opposite_growth": {"chemical_potentials_from_elements_at_0_K_eV": {"As": -2.51}, "in_equilibrium_with": ["solid AgAsO₃ from the Materials Project", "solid Ag₃AsO₄ from the Materials Project", "solid As₂Te₃O₁₁ from the Materials Project"], "adds_to_formation_energy_eV": 0.05}, "unpaired_electrons": {"0": 5, "-1": 4, "-2": null}}, "ground_state": {"method": "r²SCAN", "program": "our DFT code", "energy_above_hull_meV_per_atom": 0, "magnetic_order": "none"}, "notes_on_the_results": {"notes": ["Aligned by the mean electrostatic potential, HSE06's valence-band top lies 0.94 eV below r²SCAN's, and its conduction-band bottom 0.41 eV above r²SCAN's, whose gap is 0.76 eV with the supercell's settings. These values leave out spin–orbit coupling, which narrows the ground state's gap by 0.05 eV. Unless it is said below, a deep level stays put while those edges move, so its depth changes by that edge's shift.", "It isn't clear whether one of its orbitals shifts with a band edge from r²SCAN to HSE06, which leaves its donor level (between 1.71 and 2.11 eV below the conduction-band bottom) and its acceptor level (between 0.40 and 1.16 eV above the valence-band top) unsettled.", "At a charge of −2, with one unpaired electron, its 6 nearest O (at first 1.85 Å away) move about 0.15 Å outwards. At a charge of −1, with four unpaired electrons, its 6 nearest O (at first 1.85 Å away) move about 0.15 Å outwards. At a charge of 0, with five unpaired electrons, its 6 nearest O (at first 1.85 Å away) move about 0.15 Å outwards.", "By these energies the crystal can't form from O₂ at 1000 K and 1 bar (−1.10 eV for O), so the growth that needs the least of that gas is taken, whether or not it is the best.", "At a charge of −1 the defect can capture a hole from the valence-band top, which frees 1.16 eV. Its luminescence isn't settled, since its level (0/−1) turns on whether one of its orbitals moves with a band edge, which is in doubt, so these numbers are only for information. The atoms then move, by 1.2 amu^½ Å in mass-weighted distance, and give 0.29 eV to phonons, so the emission peaks at 0.87 eV. Of that relaxation, 0.23 eV is the correction for the cell's size, mostly for the ions' polarisation beyond it. The motion and its forces are only those within the cell. They relax too little within the cell for the phonons' energy to be told from noise, but by a classical estimate the band is 0.29 eV wide at half its height at 300 K. As it came, that energy is 60 meV, for a Huang–Rhys factor of 4.8, which is only for information. The two states' parabolas cross 0.65 eV up, which is the classical barrier to capture without light. Any error in HSE06's gap passes into these energies.", "At a charge of −3 or above, the vacancy's holes can bond the anions around it in many ways. So further starting structures brought those anions together, or moved one towards the empty site. The most promising new structures, if any, were also relaxed in r²SCAN, and count where it finds them clearly lower. A still lower one isn't ruled out. The spin isn't settled, since with three unpaired electrons the charge of −2 lies only about 0.01 eV higher than with one.", "This method gives each carrier all of its band edge's move from r²SCAN to HSE06, or none of it, though a carrier may really take a part. Carriers that several atoms near the defect share are given none, which may leave the calculated state too low at a charge of +1, 0, −1 and −2. Carriers in a wide orbital are given all of it, which raises the calculated state by 0.9 eV at a charge of +1, and may be too much. So the energy at a charge of +1, 0, −1 or −2 turns on that, and isn't settled. That leaves the list of stable charges, the formation energy in mid-gap and the levels (0/−1) and (−1/−2) unsettled.", "These numbers aren't settled, and are only for information. The charges that came out stable are 0, −1 and −2. With the Fermi level at the valence-band top, the formation energy came out at 6.64 eV at a charge of +1, 6.27 eV at 0, 7.43 eV at −1 and 9.17 eV at −2. Counted from the valence-band top, the runs put the level (0/−1) at 1.16 eV and the level (−1/−2) at 1.73 eV. In mid-gap the formation energy came out at 6.27 eV.", "With the Fermi level at the valence-band top, the formation energy is 14.63 eV at a charge of −4 and 18.05 eV at −5. By these runs those charges are never stable, and in a larger cell the defect may not keep them.", "At a charge of −3, where it isn't stable, the last carriers may be the band's own, which only so small a cell holds near the defect. The size correction reaches 3.2 eV, so the energy at a charge of −2 and −3 is less sure. Each charge's spin was chosen at a k-point that splits degenerate levels, and in PBEsol unless another came close there, so a higher one may be the true one."], "on_the_method": {"known_error": "This sort of defect wasn't checked systematically, but donors' levels deeper than 0.1 eV were 0.4 eV from measured ones on average, and anion vacancies' 0.6 eV; formation energies were 0.5 eV off for Schottky and Frenkel pairs, nearly all in halides, and a like calculation of neutral oxygen vacancies was 0.8 eV off."}}, "run_times": {"this_property": ["Our DFT code, r²SCAN single point (18 atoms, 48 k-points): 11 s on 4 vCPUs (Intel Xeon).", "Our DFT code, HSE06 single point with band energies (18 atoms, 75 k-points, bands at 3 k-points): 97 s on 16 vCPUs (Intel Xeon).", "Our DFT code, r²SCAN single point with band energies (18 atoms, 108 k-points, bands at 4 k-points): 17 s on 4 vCPUs (Intel Xeon).", "Our DFT code, r²SCAN DFPT Γ-point phonons, permittivity and Born charges with their ground state (18 atoms, 108 k-points, further k-points of its own for the field's response): 1.8 min on 16 vCPUs (Intel Xeon).", "pydefect, finite-size charge corrections, 62 runs: 2 to 3 s each on 4 vCPUs (AMD EPYC), summing to 2.3 min.", "Its runs, timed or not, include those on the perfect crystal, and any on an element, but not those behind its hull of competing phases."]}}